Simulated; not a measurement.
{"formula": "Y3Se2S2", "space_group": "C2/m", "property": "electric field gradients and quadrupole couplings", "method": {"name": "r²SCAN+rVV10", "program": "dft", "known_error": "In our tests on 74 crystals, 83 quadrupole couplings of various elements lay typically 10% from the measured ones, and within 25% four times in five, though small ones can be far off."}, "notes": ["The gradients are for atoms at rest. Vzz is the tensor's principal value of largest size. A coupling is the size of eQVzz/h, for the isotope's tabulated quadrupole moment Q (Stone, IAEA, INDC(NDS)-0833, 2021). A site's number counts its element's sites in the structure's order."], "caution": "Some of these results are doubtful; see the notes after them.", "values": {"sites": {"Y1": {"Vzz_1e21_V_per_m2": -0.64, "asymmetry": 0.33}, "Y2": {"Vzz_1e21_V_per_m2": 0.71, "asymmetry": 0.38}, "Se": {"Vzz_1e21_V_per_m2": -1.88, "asymmetry": 0.4}, "S": {"Vzz_1e21_V_per_m2": -1.27, "asymmetry": 0.72, "Vzz_axis": "towards a neighbouring Y", "isotope": "33S", "quadrupole_coupling_size_MHz": 2.13, "highest_NQR_line_MHz": 1.15}}}, "structure": {"cell": {"a": 12.977, "b": 3.947, "c": 6.973, "beta": 99.54}, "sites": [["Y", "2a", 0, 0, 0], ["Y", "4i", 0.2428, 0, 0.7471], ["Se", "4i", 0.1229, 0, 0.3728], ["S", "4i", 0.3723, 0, 0.1093]], "relaxed_in": "r²SCAN+rVV10", "starting_structure": "a calculated one from the Alexandria database"}, "ground_state": {"method": "r²SCAN+rVV10", "program": "dft", "energy_above_hull_meV_per_atom": 2, "magnetic_order": "none"}, "notes_on_the_results": {"notes": ["By Löwdin's projections, S's p orbital along the axis of Vzz holds 1.62 electrons, and the two across it 1.58 each on average. These counts move charge from anions to cations, so they compare only between sites with like neighbours, and to about 0.03 electron. In our tests an imbalance of under 0.2 electron followed the gradient poorly.", "At Y1, Y2 and Se, a coarser mesh of k-points may change the gradient by up to a quarter, or by 0.04 × 10²¹ V/m² where it is small."]}, "run_times": {"this_property": ["r²SCAN+rVV10 single point with electric field gradients, 2 runs (7 atoms): 13 s (1,024 k-points) and 32 s (2,646 k-points) on 16 vCPUs (AMD EPYC).", "r²SCAN+rVV10 single point (7 atoms, 600 k-points): 16 s on 16 vCPUs (AMD EPYC).", "Together these used 16 vCPU-minutes."]}}